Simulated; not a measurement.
{"formula": "PbMo2O5(SeO3)2", "space_group": "P-1", "property": "relaxed structure and formation energy", "method": {"name": "r²SCAN+rVV10", "program": "dft", "known_error": "On layered crystals in our tests, it missed measured formation enthalpies by 0.08 eV per atom and volumes by 1.9% on average. Its competing phases and elements may have used any of our builds. Put on one zero, their energies agreed within 0.13 meV per atom in nine of ten, but about one magnetic run in fifty ended in another state."}, "notes": ["A learned potential took the relaxation's first steps, and DFT finished it. No distortion of lower symmetry was looked for, except any that an order of spins or orbitals brings, so the crystal may be unstable against one.", "The values with spin–orbit coupling rest on a further run, with no atom moved. All the others leave it out. In our tests on four compounds of Pb, formation energies lay 0.12 eV per atom below measured enthalpies on average without the coupling, and 0.03 below with it.", "The hull is built from a list of measured and predicted phases of these elements, in the same method. Most of those were relaxed by a learned potential and then loosely by DFT, which in a few left the potential's cell as it was.", "In our tests the cohesive energies of 22 transition metals missed by 0.4 eV per atom on average, and a compound carries its elements' errors in proportion.", "Without spin–orbit coupling, which lowers free atoms of Tl, Pb, Bi and Po, the cohesive energy is too high.", "A label such as Mo1 counts that element's sites, in the structure's order.", "The formation energy is relative to fcc Pb, bcc Mo, trigonal Se and O₂ molecules.", "Our list of phases has no other structure of this formula, so none was compared.", "The gap in r²SCAN+rVV10 is typically 20 to 30% too narrow, by our tests."], "values": {"formation_energy_eV_per_atom": -1.567, "energy_above_hull_meV_per_atom": 3, "cohesive_energy_eV_per_atom": 4.81, "band_gap_eV": 2.43, "gap_is_direct": false, "least_direct_gap_eV": 2.59, "density_g_per_cm3": 5.23, "volume_Å3_per_atom": 14.55, "magnetic_order": "none", "formation_energy_with_spin_orbit_eV_per_atom": -1.542, "band_gap_with_spin_orbit_eV": 2.41, "least_direct_gap_with_spin_orbit_eV": 2.57, "dimensions_of_bonding": 2, "is_polar": false, "nearest_neighbours_Å": {"Se–O": 1.66, "Mo–O": 1.71, "Pb–O": 2.56}, "neighbours": {"Pb": "8 O at 2.56 to 2.75 Å", "Mo1 and Mo2": "6 O at 1.71 to 2.37 Å [MoO₆ octahedron, uneven bonds, angles 65 to 106°]", "Se1 and Se2": "3 O at 1.66 to 1.75 Å [SeO₃ trigonal pyramid]", "O1 and O2": "1 Se at 1.75 Å and 2 Mo at 2.14 to 2.37 Å", "O3 and O4": "1 Se at 1.73 to 1.74 Å, 1 Mo at 2.06 to 2.08 Å (Se–O–Mo 122 to 124°) and 1 Pb at 2.72 to 2.75 Å", "O5 and O6": "1 Se at 1.66 to 1.67 Å and 2 Pb at 2.56 to 2.66 Å", "O7": "2 Mo at 1.87 and 1.88 Å (178° apart)", "O8 and O9": "1 Mo at 1.71 to 1.72 Å and 1 Pb at 2.56 to 2.63 Å (Mo–O–Pb 137 to 141°)", "O10 and O11": "1 Mo at 1.71 Å"}, "shortest_distances_of_other_pairs_Å": {"Mo–Mo": 3.75}, "lowest_mixture_of_other_formulas": [{"formula": "PbMoO3(SeO3)", "space_group": "P-1", "share_of_atoms": 0.562, "formation_energy_eV_per_atom": -1.61, "structure_is_from": "the Materials Project"}, {"formula": "MoO3", "space_group": "P2_1/c", "share_of_atoms": 0.25, "formation_energy_eV_per_atom": -2.093, "structure_is_from": "the Materials Project"}, {"formula": "SeO2", "space_group": "P4_2/mbc", "share_of_atoms": 0.188, "formation_energy_eV_per_atom": -0.753, "structure_is_from": "the Materials Project"}], "energy_above_that_mixture_meV_per_atom": 3}, "measured": ["Measured at 200 K: a = 7.856 Å, b = 8.231 Å, c = 8.838 Å, α = 82.88°, β = 64.84° and γ = 66.42° (Oh et al., Inorganic Chemistry, 2012; COD 4329125). The relaxed volume is 1.7% smaller. In the measured cell, the relaxed fractional coordinates put every atom within 0.08 Å of its measured place.", "Measured: volume 14.79 Å³/atom (200 K, diffraction)."], "structure": {"cell": {"a": 7.771, "b": 8.207, "c": 8.835, "alpha": 83.03, "beta": 64.94, "gamma": 66.02}, "sites": [["Pb", "2i", 0.0826, 0.2223, 0.4711], ["Mo", "2i", 0.2259, 0.9652, 0.0466], ["Mo", "2i", 0.2331, 0.3721, 0.8038], ["Se", "2i", 0.2545, 0.5534, 0.1451], ["Se", "2i", 0.2686, 0.767, 0.6843], ["O", "2i", 0.0966, 0.5218, 0.0675], ["O", "2i", 0.105, 0.9036, 0.8692], ["O", "2i", 0.1181, 0.7823, 0.1911], ["O", "2i", 0.1393, 0.6276, 0.7197], ["O", "2i", 0.167, 0.4921, 0.3409], ["O", "2i", 0.1862, 0.889, 0.5458], ["O", "2i", 0.2347, 0.1685, 0.9246], ["O", "2i", 0.2704, 0.0201, 0.2031], ["O", "2i", 0.2879, 0.2798, 0.6161], ["O", "2i", 0.4522, 0.7993, 0.9225], ["O", "2i", 0.4551, 0.3883, 0.7818]], "relaxed_in": "r²SCAN+rVV10", "before_relaxation": {"source": "a measured one from the Crystallography Open Database", "space_group": "P-1", "cell": {"a": 7.856, "b": 8.231, "c": 8.838, "alpha": 82.88, "beta": 64.84, "gamma": 66.42}, "sites": [["Pb", "2i", 0.0736, 0.226, 0.4736], ["Mo", "2i", 0.224, 0.9667, 0.044], ["Mo", "2i", 0.2314, 0.3754, 0.8051], ["Se", "2i", 0.2513, 0.5538, 0.144], ["Se", "2i", 0.265, 0.772, 0.685], ["O", "2i", 0.0934, 0.5199, 0.0682], ["O", "2i", 0.106, 0.9036, 0.8676], ["O", "2i", 0.1197, 0.7792, 0.19], ["O", "2i", 0.1431, 0.631, 0.7195], ["O", "2i", 0.169, 0.4923, 0.3377], ["O", "2i", 0.184, 0.8903, 0.548], ["O", "2i", 0.2326, 0.1692, 0.922], ["O", "2i", 0.2668, 0.0176, 0.2039], ["O", "2i", 0.2834, 0.2893, 0.6152], ["O", "2i", 0.449, 0.8087, 0.9218], ["O", "2i", 0.451, 0.3883, 0.7809]]}}, "notes_on_the_results": {"notes": ["Through its 8 O, Pb shares edges with 2 Pb and 2 Se, and corners with 4 Mo and 2 Se. Through its 6 O, each Mo shares an edge with 1 Mo, and corners with 2 Pb, 1 Mo (Mo–O–Mo 178°) and 3 Se. Through its 3 O, each Se shares an edge with 1 Pb, and corners with 1 Pb and 3 Mo.", "The strongest bonds, judged by their lengths, form layers, and the shortest contact between those is Se–O at 2.80 Å.", "The MoO₃ in the mixture lies 22 meV per atom below a measured form, which is in space group Pnma (COD 9014987).", "The relaxed crystal is itself among the listed phases, one from the Materials Project, and the Materials Project or the COD lists a sample in its space group.", "No moments survive from a start with parallel spins.", "The band gap is indirect, from the zone-boundary point k = (0.5, 0, 0.5) to the zone-boundary point k = (0, 0.5, 0). The least direct gap lies at a point near k = (0.27, −0.21, 0.32). Here k is in the reciprocal axes of the conventional cell."]}, "run_times": {"relaxation_and_ground_state": ["The learned potential PET-MAD, first guess at the structure, which DFT may not use (32 atoms): 24 s on 4 vCPUs (AMD EPYC).", "r²SCAN+rVV10 single point, 2 runs (32 atoms): 8 s (18 k-points) and 16 s (3×3×3 k-mesh, spin-polarised) on 16 vCPUs (AMD EPYC).", "r²SCAN+rVV10 relaxation, 2 runs (32 atoms): 27 s (100 k-points, 2 steps) and 30 s (3×3×3 k-mesh, 10 steps) on 16 vCPUs (AMD EPYC).", "r²SCAN+rVV10 single point with band energies, 3 runs (32 atoms, 3×3×3 k-mesh): from 15 s (bands at 30 k-points) to 32 s (bands at 82 k-points) on 16 vCPUs (AMD EPYC), summing to 76 s.", "r²SCAN+rVV10+SOC single point with band energies (32 atoms, 18 k-points, bands at 14 k-points): 30 s on 16 vCPUs (AMD EPYC).", "Together these used 51 vCPU-minutes."]}}